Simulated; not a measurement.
{"formula": "Ba3AgNb2O9", "space_group": "C2/m", "property": "electric field gradients and quadrupole couplings", "method": {"name": "r²SCAN", "program": "dft", "known_error": "In our tests on 74 crystals, none a known magnet or with a U, 83 quadrupole couplings lay typically 10% from the measured ones, but small ones can be far off, and in four salts with nearly degenerate d orbitals Fe's Mössbauer splittings were mostly 1.6 to 3 times too large."}, "notes": ["The gradients are for atoms at rest. Vzz is the tensor's principal value of largest size. A coupling is the size of eQVzz/h, for the isotope's tabulated quadrupole moment Q (Stone, IAEA, INDC(NDS)-0833, 2021). A site's number counts its element's sites in the structure's order.", "The gradients are those of the magnetic state, whose order, uneven filling of the orbitals or slight distortion can give a site a gradient or an asymmetry that the structure's symmetry forbids. Where it makes a site's atoms differ, the largest is given. An NQR line leaves out the hyperfine field of that order, which would split it.", "The remaining notes are on the crystal's structure and ground state.", "r²SCAN can choose the wrong magnetic order, or give one to a crystal that really has none."], "caution": "The crystal's structure or ground state is in some doubt; see the notes after the results.", "values": {"sites": {"Ag": {"Vzz_1e21_V_per_m2": -11.4, "asymmetry": 0.11}, "Ba1": {"Vzz_1e21_V_per_m2": 4.8, "asymmetry": 0.18, "isotope": "137Ba", "quadrupole_coupling_size_MHz": 27.4, "highest_NQR_line_MHz": 13.8}, "Ba2": {"Vzz_1e21_V_per_m2": -2.88, "asymmetry": 0.61, "isotope": "137Ba", "quadrupole_coupling_size_MHz": 16.4, "highest_NQR_line_MHz": 8.71}, "Nb": {"Vzz_1e21_V_per_m2": -2.22, "asymmetry": 0.78, "Vzz_axis": "at 16° to its shortest bond (to O)", "isotope": "93Nb", "quadrupole_coupling_size_MHz": 17.1, "highest_NQR_line_MHz": 2.71}, "O1": {"Vzz_1e21_V_per_m2": 1.61, "asymmetry": 0.08, "isotope": "17O", "quadrupole_coupling_size_MHz": 0.995, "highest_NQR_line_MHz": 0.298}, "O2": {"Vzz_1e21_V_per_m2": 2.1, "asymmetry": 0.28, "isotope": "17O", "quadrupole_coupling_size_MHz": 1.3, "highest_NQR_line_MHz": 0.383}, "O3": {"Vzz_1e21_V_per_m2": -0.89, "asymmetry": 0.06, "isotope": "17O", "quadrupole_coupling_size_MHz": 0.549, "highest_NQR_line_MHz": 0.164}, "O4": {"Vzz_1e21_V_per_m2": 5.11, "asymmetry": 0.06, "isotope": "17O", "quadrupole_coupling_size_MHz": 3.17, "highest_NQR_line_MHz": 0.949}}}, "structure": {"cell": {"a": 10.348, "b": 5.785, "c": 7.293, "beta": 93.5}, "sites": [["Ag", "2a", 0, 0, 0], ["Ba", "2c", 0, 0, 0.5], ["Ba", "4i", 0.3318, 0, 0.1657], ["Nb", "4i", 0.3383, 0, 0.6694], ["O", "2d", 0, 0.5, 0.5], ["O", "4f", 0.25, 0.25, 0.5], ["O", "4i", 0.1952, 0, 0.8164], ["O", "8j", 0.0743, 0.2591, 0.1888]], "relaxed_in": "r²SCAN", "starting_structure": "a calculated one from the Alexandria database"}, "ground_state": {"method": "r²SCAN", "program": "dft", "energy_above_hull_meV_per_atom": 24, "magnetic_order": "antiferromagnetic"}, "notes_on_the_results": {"notes": ["By Löwdin's projections, Nb's d orbitals hold 3.11 electrons, and dxy + dx²−y² − (dxz + dyz)/2 − dz² is −0.03, with z along the axis of Vzz. These counts move charge from anions to cations, so they compare only between sites with like neighbours, and to about 0.03 electron. A positive imbalance makes Vzz more positive, but uneven p orbitals, which aren't counted, often outweigh it.", "The remaining notes are on the crystal's structure and ground state.", "The crystal's relaxation began in space group P-3m1 with 15 atoms in the primitive cell, and didn't keep that symmetry.", "Without a U, the gap in r²SCAN of a compound with moments on an open d shell can be several times too narrow."]}, "run_times": {"this_property": ["r²SCAN single point with electric field gradients (30 atoms, 96 k-points, spin-polarised): 72 s on 16 vCPUs (AMD EPYC).", "r²SCAN single point (30 atoms, 96 k-points, spin-polarised): 1.8 min on 16 vCPUs (AMD EPYC).", "Together these used 48 vCPU-minutes."]}}